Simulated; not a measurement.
{"formula": "KH4C2PO6", "space_group": "P2_1", "property": "electronic permittivity and Born charges", "method": {"name": "HSE06 perturbation theory, with the ions held, on the structure from r²SCAN", "program": "dft", "known_error": "In our tests of HSE06 on 19 crystals without moments, the electronic permittivity was typically 2% from the measured one, and at worst 35% too low, but no tested crystal was molecular or hydrogen-bonded."}, "notes": ["The indices and the reflectance, at normal incidence, hold well below the gap and above the vibrations, and the polarisability is by Clausius and Mossotti's relation. A single permittivity is a mean over directions, and the single index and the reflectance follow from the mean electronic permittivity. The principal indices are listed lowest first, and the birefringence is their spread.", "Tensors have x along a and y in the plane of a and b, and a Born tensor is that of the atom at its site's listed position, with a row for each direction of the field. An element's sites are numbered in the structure's order.", "The structure's stability wasn't tested in HSE06.", "The remaining notes are on the crystal's structure and ground state.", "The gap in r²SCAN is typically 20 to 30% too narrow, by our tests."], "values": {"electronic_permittivity": 2.26, "refractive_index": 1.5, "principal_refractive_indices": [1.47, 1.512, 1.527], "birefringence": 0.057, "reflectance_below_the_gap": 0.04, "electronic_polarisability_Å3_per_formula_unit": 10.8, "electronic_permittivity_tensor": [[2.2, 0, 0.07], [0, 2.29, 0], [0.07, 0, 2.3]], "born_charges_e": [{"site": "K", "mean": 1.23, "tensor": [[1.19, -0.01, 0.01], [-0.08, 1.15, 0], [-0.01, 0.01, 1.35]]}, {"site": "H1", "mean": 0.87, "tensor": [[1.51, 0.39, 0.86], [0.54, 0.5, 0.45], [0.47, 0.16, 0.61]]}, {"site": "H2", "mean": 0.08, "tensor": [[0.1, -0.05, -0.02], [-0.02, 0.13, 0.06], [-0.03, -0.05, 0]]}, {"site": "H3", "mean": 0.06, "tensor": [[0.08, -0.04, -0.05], [0.02, 0.13, -0.05], [0.01, -0.1, -0.02]]}, {"site": "H4", "mean": 0.92, "tensor": [[0.34, 0.14, -0.06], [0.37, 2.01, -0.53], [-0.07, -0.23, 0.42]]}, {"site": "C1", "mean": 1.6, "tensor": [[1.11, -0.95, 0.02], [-0.79, 1.78, 0.55], [0.18, 0.51, 1.9]]}, {"site": "C2", "mean": 0.42, "tensor": [[0.21, 0.26, 0.03], [0.12, 0.3, 0.33], [0.04, 0.7, 0.74]]}, {"site": "P", "mean": 3.29, "tensor": [[3.11, 0.18, -0.01], [0.11, 3.43, 0.33], [0.11, -0.15, 3.32]]}, {"site": "O1", "mean": -1.26, "tensor": [[-1.47, 0.85, -0.4], [0.91, -1.49, 0.1], [-0.07, -0.24, -0.82]]}, {"site": "O2", "mean": -1.21, "tensor": [[-0.8, 0.23, 0.05], [0.08, -1.05, -0.58], [-0.22, -0.34, -1.79]]}, {"site": "O3", "mean": -1.59, "tensor": [[-2.19, -0.46, -0.1], [-0.53, -1.28, -0.12], [0.04, 0.09, -1.3]]}, {"site": "O4", "mean": -1.28, "tensor": [[-0.73, -0.11, -0.2], [-0.1, -0.94, -0.1], [-0.21, -0.14, -2.16]]}, {"site": "O5", "mean": -1.62, "tensor": [[-1.16, -0.33, -0.13], [-0.44, -2.37, -0.22], [-0.13, -0.27, -1.33]]}, {"site": "O6", "mean": -1.51, "tensor": [[-1.3, -0.36, 0], [-0.33, -2.31, -0.19], [-0.09, -0.18, -0.92]]}]}, "structure": {"cell": {"a": 7.89, "b": 4.591, "c": 8.589, "beta": 100.09}, "sites": [["K", "2a", 0.2136, 0, 0.0305], ["H", "2a", 0.0492, 0.3714, 0.7137], ["H", "2a", 0.2142, 0.2611, 0.4991], ["H", "2a", 0.3813, 0.3989, 0.4077], ["H", "2a", 0.4781, 0.1029, 0.792], ["C", "2a", 0.1343, 0.5863, 0.33], ["C", "2a", 0.2691, 0.4602, 0.4583], ["P", "2a", 0.3692, 0.5536, 0.7617], ["O", "2a", 0.0579, 0.8196, 0.3699], ["O", "2a", 0.1012, 0.4705, 0.199], ["O", "2a", 0.2129, 0.4367, 0.8205], ["O", "2a", 0.318, 0.6643, 0.583], ["O", "2a", 0.4549, 0.8095, 0.8524], ["O", "2a", 0.4941, 0.8078, 0.2454]], "relaxed_in": "r²SCAN", "starting_structure": "a measured one from the Crystallography Open Database"}, "ground_state": {"method": "r²SCAN", "program": "dft", "energy_above_hull_meV_per_atom": 101, "magnetic_order": "none"}, "run_times": {"this_property": ["HSE06 single point (28 atoms, 8 k-points): 14 s on 16 vCPUs (AMD EPYC).", "HSE06 DFPT permittivity and Born charges with their ground state (28 atoms, 8 k-points, further k-points of its own for the field's response): 50 s on 16 vCPUs (AMD EPYC).", "Together these used 17 vCPU-minutes."]}}